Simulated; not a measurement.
{"material": "amorphous Si₆₃Y₁₉Mg₁₈ oxynitride with 36% N", "family": "silicate, aluminate and oxynitride glasses", "design": {"Al": 0, "Mg": 18, "Sr": 0, "La": 0, "Y": 19, "Sc": 0, "Ta": 0, "Ti": 0, "nitrogen": 36}, "nominal_atomic_percent": {"Si": 25.59, "Y": 7.72, "Mg": 7.31, "O": 38.0, "N": 21.38}, "method": "A learned potential (a NEP fitted to r²SCAN) cooled 16 melts of about 399 atoms from 4048 K at 7 K/ps in LAMMPS. Anions were kept from pairing in the melts, and any percentage of N in the name is of the anions. The densities and neighbours are the potential's, at 300 K, over the 16 that stayed amorphous. The mean coordination counts the anions around a cation, which lie within 2.7 Å of Mg, 2.1 Å of Si and 3 Å of Y, or 0.1 Å more for nitrogen. The neighbours are counted in the same way. The rest are means over small cells, which the potential quenched faster. r²SCAN in the DFT code relaxed the atoms without spin, in a cell whose volume the potential had set, and HSE06 was run on the result. A gap lies between a cell's highest filled and lowest empty levels at Γ, so tail and defect states count. The formation energy is from the elements' crystals and O₂ and N₂ molecules, with no correction. The quench is many orders of magnitude faster than any real melt's, and the glass has no hydrogen or pores, so a deposited film may be denser or lighter. This composition may crystallise, unmix or lose nitrogen when it is really melted.", "check_against_measurements": {"summary": "This method's density was compared with 56 measurements on bulk silicate, aluminate and oxynitride glasses, of which 23 were new after the potential's last refit. It was 4% low on average and 11% low at worst, in the only glass with Ta, and a change between two glasses was off by 3.7% (root mean square). Only one glass had Ti, and every one with nitrogen also had Mg, Sr, Sc, Y or La. The number density is the same quantity over the known mean mass, so it has the same errors. No deposited film was compared, and nor was any gap, formation energy or coordination number.", "properties": {"density": {"bar": "met", "least_change_taken_as_resolved": "8%"}, "number density": {"bar": "met", "least_change_taken_as_resolved": "8%"}}}, "density_g_per_cm3": {"mean": 3.307, "standard_error": 0.01}, "atoms_per_nm3": {"mean": 79.972, "standard_error": 0.241}, "mean_coordination": {"mean": 4.622, "standard_error": 0.009}, "formation_energy_ev_per_atom": {"mean": -2.374, "standard_error": 0.016}, "r2scan_gap_ev": {"mean": 3.558, "standard_error": 0.082}, "hse06_gap_ev": {"mean": 4.463, "standard_error": 0.088}, "each_glass_density_g_per_cm3": [3.25, 3.314, 3.296, 3.249, 3.352, 3.384, 3.356, 3.289, 3.269, 3.305, 3.272, 3.341, 3.258, 3.322, 3.349, 3.3], "neighbours": {"Mg": {"O": {"number": 3.413, "distance_angstrom": 2.098}, "N": {"number": 1.377, "distance_angstrom": 2.22}}, "Si": {"O": {"number": 2.047, "distance_angstrom": 1.656}, "N": {"number": 1.955, "distance_angstrom": 1.725}}, "Y": {"O": {"number": 4.663, "distance_angstrom": 2.38}, "N": {"number": 1.854, "distance_angstrom": 2.499}}}, "small_cells": {"asked": 6, "relaxed": 6, "with_hse06": 6, "whose_relaxation_ended_early": 0, "with_crystalline_order": 0}, "run_times": ["a learned potential's quench at 7 K/ps in LAMMPS, 4 melts to a run, 4 runs (399 to 401 atoms): 4,289 to 5,832 s each on 4 vCPUs (AMD EPYC).", "a learned potential's quench of 6 small cells in LAMMPS (81 atoms): 227 s on 4 vCPUs (Intel Xeon).", "r²SCAN relaxation, 6 runs (79 to 81 atoms): 38 to 175 s each on 16 vCPUs (Intel Xeon).", "r²SCAN single point, 6 runs (79 to 81 atoms): 6 to 12 s each on 16 vCPUs (AMD EPYC, Intel Xeon).", "HSE06 single point, 6 runs (79 to 81 atoms): 14 to 34 s each on 16 vCPUs (AMD EPYC, Intel Xeon)."]}